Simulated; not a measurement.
{"formula": "AgAu", "space_group": "Pmmn", "property": "relaxed structure and formation energy", "method": {"name": "r²SCAN", "program": "dft", "known_error": "On alloys and other crystals with few anions or none in our tests, it missed measured formation enthalpies by 0.05 eV per atom and volumes by 1.5% on average. Its competing phases and elements may have used any of our builds. Put on one zero, their energies agreed within 0.13 meV per atom in nine of ten, but about one magnetic run in fifty ended in another state."}, "notes": ["A learned potential took the relaxation's first steps, and DFT finished it. No distortion of lower symmetry was looked for, except any that an order of spins or orbitals brings, so the crystal may be unstable against one.", "The values with spin–orbit coupling rest on a further run, with no atom moved. All the others leave it out.", "The hull is built from a list of measured and predicted phases of these elements, in the same method. Most of those were relaxed by a learned potential and then loosely by DFT, which in a few left the potential's cell as it was.", "In our tests the cohesive energies of 22 transition metals missed by 0.4 eV per atom on average, and a compound carries its elements' errors in proportion.", "The states at the Fermi level are averaged over about 0.1 eV.", "The formation energy is relative to fcc Ag and fcc Au."], "structure": {"origin_choice": 2, "cell": {"a": 2.884, "b": 4.806, "c": 5.027}, "sites": [["Ag", "2a", 0.25, 0.25, 0.0866], ["Au", "2b", 0.25, 0.75, 0.4113]], "relaxed_in": "r²SCAN", "before_relaxation": {"source": "a calculated one from the Alexandria database", "space_group": "Pmmn", "origin_choice": 2, "cell": {"a": 2.914, "b": 4.861, "c": 5.081}, "sites": [["Ag", "2a", 0.25, 0.25, 0.0844], ["Au", "2b", 0.25, 0.75, 0.4145]]}}, "values": {"formation_energy_eV_per_atom": -0.052, "energy_above_hull_meV_per_atom": 26, "cohesive_energy_eV_per_atom": 3.2, "band_gap_eV": 0.0, "states_at_fermi_level_per_eV_per_atom": 0.27, "unenhanced_sommerfeld_coefficient_mJ_per_K2_per_mol_of_atoms": 0.64, "density_g_per_cm3": 14.53, "volume_Å3_per_atom": 17.42, "magnetic_order": "none", "formation_energy_with_spin_orbit_eV_per_atom": -0.05, "band_gap_with_spin_orbit_eV": 0.0, "states_at_fermi_level_with_spin_orbit_per_eV_per_atom": 0.28, "dimensions_of_bonding": 3, "is_polar": false, "nearest_neighbours_Å": {"Ag–Ag": 2.88, "Au–Au": 2.88}, "neighbours": {"Ag": "6 Ag (2 at 2.88 and 4 at 2.93 Å) and 6 Au (2 at 2.89, 2 at 2.90 and 2 at 2.91 Å) [anticuboctahedron]", "Au": "6 Au (2 at 2.88 and 4 at 2.94 Å) and 6 Ag (2 at 2.89, 2 at 2.90 and 2 at 2.91 Å) [anticuboctahedron]"}, "lowest_mixture_of_other_formulas": [{"formula": "Ag3Au4", "space_group": "Immm", "share_of_atoms": 0.5, "formation_energy_eV_per_atom": -0.072, "structure_is_from": "Alexandria"}, {"formula": "Ag4Au3", "space_group": "Immm", "share_of_atoms": 0.5, "formation_energy_eV_per_atom": -0.074, "structure_is_from": "Alexandria"}], "energy_above_that_mixture_meV_per_atom": 20}, "measured": ["Measured on Ag0.5Au0.5 (alloy, Fm-3m): formation enthalpy -0.95 kcal/mol (solid solution)."], "notes_on_the_results": {"notes": ["The crystal lies 26 meV per atom above another structure of this formula, one built by analogy with a form of CuAu, in space group P4/mmm. That structure has a formation energy of −0.079 eV per atom and 17.4 Å³ per atom, and is listed with 2 atoms in its primitive cell. On its own mesh of k-points, that structure's gap is zero in r²SCAN.", "No lower state came from starting with parallel spins."]}, "run_times": {"relaxation_and_ground_state": ["The learned potential PET-MAD, first guess at the structure, which DFT may not use (4 atoms): 12 s on 4 vCPUs (AMD EPYC).", "r²SCAN single point, 4 runs (4 atoms): from 10 s (128 k-points, spin-polarised) to 13 s (450 k-points, spin-polarised, light settings) on 4 vCPUs (Intel Xeon), summing to 46 s.", "r²SCAN relaxation (4 atoms, 540 k-points, 5 steps): 8 s on 4 vCPUs (AMD EPYC).", "r²SCAN relaxation (4 atoms, 3,000 k-points, 7 steps): 10 s on 16 vCPUs (AMD EPYC).", "r²SCAN single point with band energies (4 atoms, 600 k-points, bands at 490 k-points): 15 s on 4 vCPUs (Intel Xeon).", "r²SCAN single point with density of states (4 atoms, 2,000 k-points): 23 s on 4 vCPUs (Intel Xeon).", "r²SCAN+SOC single point with density of states (4 atoms, 2,000 k-points): 31 s on 16 vCPUs (Intel Xeon).", "Together these used 18 vCPU-minutes."]}}